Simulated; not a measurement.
{"formula": "Zr6CoZn2", "space_group": "P-62m", "property": "optical response and colour of a metal", "method": {"name": "r²SCAN", "program": "dft", "known_error": "In our tests on 21 metals, its reflectance near 633 nm missed the measured one by 4 percentage points in the median, but by 19 to 28 in copper, TiN and AuAl₂, and in an earlier test by 38 in VN."}, "notes": ["The spectrum is that of independent particles, without local fields or spin–orbit coupling. The free electrons' damping isn't calculated, but taken as 0.1 eV. The transitions between bands are smeared by 0.1 eV, and their lifetimes, which would smooth peaks and dips, are left out.", "A reflectance is a flat surface's at normal incidence, and the colour is that of its mirror reflection in daylight. They and ε are means over polarisations. The film is free-standing and has that mean ε, and the sunlight is AM1.5G. The sphere is far smaller than the wavelength, and a value for a range is a mean over photon energy.", "The lowest plasmon is taken as the first energy at which ε₁ rises through zero with an ε₂ under 2, or under 5 if that zero is sharp. The strongest peak of energy loss can lie far higher. Over 8 eV ε₁ often grazes zero, so the plasmon can be many eV wide, and another zero could have counted. Its energy hasn't been tested against measurement.", "The remaining notes are on the crystal's structure and ground state.", "r²SCAN puts the magnetic metals Cr, Fe and Co too low in energy beside many of their compounds, so one that has been made can seem unstable, most of all where that element is among its competing phases."], "structure": {"cell": {"a": 7.908, "c": 3.266}, "sites": [["Zr", "3f", 0.4015, 0, 0], ["Zr", "3g", 0.7516, 0, 0.5], ["Co", "1a", 0, 0, 0], ["Zn", "2d", "1/3", "2/3", 0.5]], "relaxed_in": "r²SCAN", "starting_structure": "a calculated one from the Alexandria database"}, "values": {"unscreened_plasma_energy_of_free_electrons_eV": 2.87, "least_unscreened_plasma_energy_over_polarisations_eV": 1.97, "polarisation_of_plasmon_and_onset": "along c", "lowest_plasmon_eV": 16.14, "interband_onset_eV": null, "reflectance_percent": {"450 nm": 54, "550 nm": 56, "633 nm": 58, "650 nm": 57}, "permittivity_at_633_nm": {"ε1": -1.3, "ε2": 25}, "interband_ε2": {"0.5 eV": 91, "0.75 eV": 52, "1 eV": 41, "1.25 eV": 29, "1.5 eV": 25, "2 eV": 24, "3 eV": 15, "5 eV": 8.9}, "plasmonic_quality_−ε1/ε2_at_633_nm": 0.05, "colour_CIELAB": {"L*": 80, "a*": 1, "b*": 2, "C*": 2}, "sunlight_absorbed_by_an_opaque_piece_percent": 39, "daylight_through_a_10_nm_film_percent": 21, "width_of_hyperbolic_range_eV": 0.0, "absorption_of_a_small_sphere_in_water_um2_per_um3": {"400 to 700 nm": 14, "700 to 1350 nm": 5.0}, "mean_interband_ε2_from_800_to_2500_nm": 43}, "ground_state": {"method": "r²SCAN", "program": "dft", "energy_above_hull_meV_per_atom": 22, "magnetic_order": "none"}, "notes_on_the_results": {"notes": ["The free electrons' plasma energy is 2.87 eV (2.0 across c and 4.1 along c). The plasmon is given for light polarised along c, where the crystal conducts best. That polarisation's ε₁ first rises through zero at 1.62 eV, but with an ε₂ of 21 that is too damped to count as a plasmon. The lowest zero that is sharp, or has little loss, is the plasmon at 16.14 eV.", "For light polarised along c, the ε₂ of the transitions between bands is already over 1 at 0.3 eV, the lowest energy that is looked at, so no onset is given. A clear window, in which it stays under 1 just above the plasmon, is looked for only where the plasmon lies under 5 eV.", "At 633 nm, depending on the polarisation, it reflects 56% across c and 62% along c, a contrast of 7 points by the unrounded values.", "The absorption of a small sphere of it in water has no strong, clear peak between 0.5 and 5 eV, but rises to 62 μm² per μm³ by 5 eV. The sphere's plasmon needs ε₁ near −3.5 and a small ε₂.", "From 3.60 eV to 3.77 eV, ε₁ is negative for one polarisation and positive for another, and that is the widest of several such stretches. But to count as hyperbolic it has to be larger in size than ε₂ in both, and no such range is 0.05 eV wide. Within that stretch it comes nearest at 3.68 eV, where ε is −1.8 + 9.0i across c and 0.85 + 12i along c."]}, "run_times": {"this_property": ["r²SCAN single point with independent-particle optics (9 atoms, 468 k-points, 146 bands, k·p interpolation between the k-points): 99 s on 4 vCPUs (AMD EPYC)."]}}